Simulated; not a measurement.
{"formula": "Sr2PdAg2", "space_group": "C2/m", "property": "relaxed structure and formation energy", "method": {"name": "r²SCAN", "program": "dft", "known_error": "On alloys and other crystals with few anions or none in our tests, it missed measured formation enthalpies by 0.05 eV per atom and volumes by 1.5% on average. Its competing phases and elements may have used any of our builds. Put on one zero, their energies agreed within 0.13 meV per atom in nine of ten, but about one magnetic run in fifty ended in another state."}, "notes": ["A learned potential took the relaxation's first steps, and DFT finished it. No distortion of lower symmetry was looked for, except any that an order of spins or orbitals brings, so the crystal may be unstable against one.", "The hull is built from a list of measured and predicted phases of these elements, in the same method. Most of those were relaxed by a learned potential and then loosely by DFT, which in a few left the potential's cell as it was.", "In our tests the cohesive energies of 22 transition metals missed by 0.4 eV per atom on average, and a compound carries its elements' errors in proportion.", "The states at the Fermi level are averaged over about 0.1 eV.", "A label such as Sr1 counts that element's sites, in the structure's order.", "The formation energy is relative to fcc Sr (ferromagnetic in r²SCAN, unlike the real metal; the moments lower that metal by about 8 meV per Sr atom), fcc Pd (ferromagnetic in r²SCAN, unlike the real metal; the moments lower that metal by about 10 meV per Pd atom) and fcc Ag.", "Our list of phases has no other structure of this formula, so none was compared."], "values": {"formation_energy_eV_per_atom": -0.384, "energy_above_hull_meV_per_atom": 38, "cohesive_energy_eV_per_atom": 3.07, "band_gap_eV": 0.0, "states_at_fermi_level_per_eV_per_atom": 0.39, "unenhanced_sommerfeld_coefficient_mJ_per_K2_per_mol_of_atoms": 0.92, "density_g_per_cm3": 6.13, "volume_Å3_per_atom": 26.94, "magnetic_order": "none", "dimensions_of_bonding": 3, "is_polar": false, "nearest_neighbours_Å": {"Pd–Ag": 2.73, "Sr–Ag": 3.19, "Sr–Pd": 3.21}, "neighbours": {"Sr1": "7 Ag at 3.19 to 3.44 Å, 4 Pd (2 at 3.21, 1 at 3.39 and 1 at 3.58 Å) and 4 Sr (2 at 3.90 and 2 at 4.13 Å)", "Sr2": "2 Pd at 3.26 Å, 6 Ag (3 at 3.28, 1 at 3.32 and 2 at 3.47 Å) and 6 Sr (1 at 3.90, 3 at 4.13 and 2 at 4.24 Å)", "Pd": "4 Ag (2 at 2.73, 1 at 2.75 and 1 at 3.19 Å) and 6 Sr at 3.21 to 3.58 Å", "Ag1": "3 Pd (2 at 2.73 and 1 at 3.19 Å), 1 Ag at 2.85 Å and 6 Sr at 3.19 to 3.43 Å", "Ag2": "1 Pd at 2.75 Å, 1 Ag at 2.81 Å (Pd–Ag–Ag 114°) and 7 Sr (3 at 3.28, 2 at 3.44 and 2 at 3.47 Å)"}, "lowest_mixture_of_other_formulas": [{"formula": "SrAg2", "space_group": "Imma", "share_of_atoms": 0.4, "formation_energy_eV_per_atom": -0.287, "structure_is_from": "the Materials Project"}, {"formula": "Sr2Pd2Ag", "space_group": "Immm", "share_of_atoms": 0.333, "formation_energy_eV_per_atom": -0.55, "structure_is_by_analogy": true}, {"formula": "Sr2PdAg", "space_group": "P2_1/m", "share_of_atoms": 0.267, "formation_energy_eV_per_atom": -0.463, "structure_is_from": "OQMD"}], "energy_above_that_mixture_meV_per_atom": 38}, "structure": {"cell": {"a": 11.273, "b": 4.545, "c": 11.751, "beta": 116.51}, "sites": [["Sr", "4i", 0.0273, 0, 0.3476], ["Sr", "4i", 0.1994, 0, 0.1243], ["Pd", "4i", 0.2804, 0, 0.669], ["Ag", "4i", 0.359, 0, 0.4399], ["Ag", "4i", 0.4844, 0, 0.112]], "relaxed_in": "r²SCAN", "before_relaxation": {"source": "a calculated one from the Alexandria database", "space_group": "C2/m", "cell": {"a": 11.325, "b": 4.576, "c": 11.83, "beta": 115.88}, "sites": [["Sr", "4i", 0.0231, 0, 0.346], ["Sr", "4i", 0.1976, 0, 0.125], ["Pd", "4i", 0.2838, 0, 0.671], ["Ag", "4i", 0.3569, 0, 0.4424], ["Ag", "4i", 0.4803, 0, 0.1113]]}}, "notes_on_the_results": {"notes": ["No lower state came from starting with parallel spins."]}, "run_times": {"relaxation_and_ground_state": ["The learned potential PET-MAD, first guess at the structure, which DFT may not use (10 atoms): 20 s on 4 vCPUs (AMD EPYC).", "r²SCAN single point, 2 runs (10 atoms): 17 s (128 k-points, light settings) and 31 s (40 k-points, spin-polarised) on 4 vCPUs (AMD EPYC).", "r²SCAN single point, 3 runs (10 atoms): from 8 s (128 k-points, spin-polarised, light settings) to 18 s (384 k-points) on 16 vCPUs (AMD EPYC), summing to 36 s.", "r²SCAN relaxation (10 atoms, 180 k-points, 5 steps): 21 s on 16 vCPUs (AMD EPYC).", "r²SCAN single point with band energies (10 atoms, 200 k-points, bands at 278 k-points): 30 s on 16 vCPUs (AMD EPYC).", "Together these used 28 vCPU-minutes."]}}